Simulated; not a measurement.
{"formula": "MgMnB4", "space_group": "Cmmm", "property": "magnetocrystalline anisotropy and orbital moments", "method": {"name": "r²SCAN with spin–orbit coupling, in the projected form, by second variation, summed by tetrahedra", "program": "dft", "known_error": "On 20 ferromagnetic metals in our tests, given their measured structures and orders, it had the measured easy direction for 16 and the anisotropy constant within a factor of two for 10, but another order can reverse its sign. r²SCAN has no unique form for spins that can tilt. On 60 random magnets with small cells, in the DFT code but with smearing, older PAW data and coarser k-meshes, the spin–orbit part in its multicollinear form, which we trust less, differed from the projected form's by a median of 21%, and had the other sign for 6. In the projected form, second variation came within 10% of self-consistent runs for 56 of the 58 of those that had both."}, "notes": ["These values belong to the calculated collinear order, which may well not be the real one, and another order would have others.", "In the calculated order, spins are opposed in all of the Mn–Mn pairs at 2.47 Å and in none at 3.20 Å. The real crystal's pattern can be another.", "The anisotropy is for 0 K, and includes the dipolar energy. We haven't tested the orbital moments against measurements.", "The remaining notes are on the crystal's structure and ground state.", "r²SCAN can give a metal moments that are too large, or that the real one lacks, and can choose the wrong order."], "caution": "The crystal's structure or ground state is in some doubt; see the notes after the results.", "values": {"anisotropy_constant_MJ_per_m3": 0.01, "anisotropy_energy_meV_per_magnetic_atom": 0.0034, "easy_axis": "b", "hard_axis": "a", "direction_is_clear_of_the_k_point_error": false, "orbital_moments_μB": {"spins along b": {"Mn": -0.005}, "spins along c": {"Mn": 0.022}}}, "structure": {"cell": {"a": 7.128, "b": 9.15, "c": 3.201}, "sites": [["Mg", "4i", 0, 0.1962, 0], ["Mn", "4g", 0.3265, 0, 0], ["B", "4h", 0.1234, 0, 0.5], ["B", "4j", 0, 0.406, 0.5], ["B", "8q", 0.2245, 0.3412, 0.5]], "relaxed_in": "r²SCAN", "starting_structure": "a calculated one, made by putting other elements into a structure from the Materials Project or the Crystallography Open Database and relaxing it with the learned potential PET-OMat"}, "ground_state": {"method": "r²SCAN", "program": "dft", "energy_above_hull_meV_per_atom": 7, "magnetic_order": "antiferromagnetic"}, "notes_on_the_results": {"notes": ["Spin–orbit coupling is added to the collinear state by second variation. In r²SCAN the spin moments within atomic spheres are Mn ±1.70 μB.", "The easiest direction comes out as b. Spins along c cost 0.0034 meV per magnetic atom more, and along a, the hardest, 0.0045. The barrier between the first two is K = 0.0104 MJ/m³, to within about 0.0091 from the k-points and how they are summed. K is too near its error, so which direction is easier isn't settled.", "In meV per magnetic atom, the energy along c less that along b is made of +0.0226 from spin–orbit coupling in second variation with smearing, −0.0033 from removing the smearing and −0.0159 from the dipolar fields between the atoms (without a sample's shape). Half the change in each element's spin–orbit energy is Mg +0.0000, Mn +0.0226, B −0.0005. That splits what two elements cause together equally between them, and would add up to the first part if second order were exact.", "Orbital moments are means over a site's atoms, projected on orthogonalised (Löwdin) atomic orbitals, in second variation, and positive where parallel to the atom's spin.", "The dipolar part is summed over the spin density of the run without spin–orbit coupling. It leaves out each atom's field on itself, taking an atom to be all the points that lie nearest to it. With touching spheres as the atoms, it would be −0.0138 meV per magnetic atom, in place of −0.0159.", "In its projected form, r²SCAN sees the spin density only along the direction that is being tested, so a tilt of the spins away from that direction has no exchange field.", "The finest k-mesh has 3,456 points. The directions' energies are summed on it by tetrahedra, which have no smearing but converge more slowly with the k-mesh. The density, the spin and orbital moments and the elements' shares have a Gaussian smearing of 0.1 eV. The PAW data and the cutoff, of 528 eV, are the defaults of the DFT code.", "The remaining notes are on the crystal's structure and ground state.", "The crystal lies 7 meV per atom above another structure of this formula, one from OQMD in space group Pbam."]}, "run_times": {"this_property": ["r²SCAN single point (12 atoms, 432 k-points, spin-polarised): 28 s on 4 vCPUs (Intel Xeon).", "NumPy and SciPy, dipolar sum over the spin density: 6 s on 4 vCPUs (Intel Xeon).", "r²SCAN single point with force-theorem magnetic anisotropy, continued from the converged state (12 atoms, 432 k-points, 3,456-point k-mesh for the non-self-consistent bands, spin-polarised): 5.1 min on 4 vCPUs (Intel Xeon).", "Together these used 23 vCPU-minutes."]}}